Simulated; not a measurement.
{"formula": "Fe3(SO4)4·2H2O", "space_group": "P2_1/c", "property": "a calculation that gave no result", "of": {"calculation": "a Mössbauer calculation", "settings": {"element": "Fe"}}, "method": {"name": "a Mössbauer calculation, for the crystal as relaxed in r²SCAN+U (U = 2.5 eV on Fe)", "program": "dft"}, "notes": ["The remaining notes are on the crystal's structure and ground state.", "In our tests on oxides, the gap in r²SCAN with a U missed measured ones by 0.5 eV on average, and was about as often too wide as too narrow.", "r²SCAN+U can choose the wrong magnetic order, or give one to a crystal that really has none."], "structure": {"cell": {"a": 5.143, "b": 14.312, "c": 9.655, "beta": 118.98}, "sites": [["Fe", "2a", 0, 0, 0], ["Fe", "4e", 0.2787, 0.154, 0.5265], ["H", "4e", 0.1144, 0.6722, 0.4364], ["H", "4e", 0.36, 0.6059, 0.4389], ["S", "4e", 0.0154, 0.6708, 0.7309], ["S", "4e", 0.4017, 0.5674, 0.1789], ["O", "4e", 0.0151, 0.0707, 0.7992], ["O", "4e", 0.0931, 0.1987, 0.6574], ["O", "4e", 0.1083, 0.6041, 0.1432], ["O", "4e", 0.1585, 0.2211, 0.9208], ["O", "4e", 0.2244, 0.6151, 0.4818], ["O", "4e", 0.3299, 0.7025, 0.8023], ["O", "4e", 0.3736, 0.0263, 0.6107], ["O", "4e", 0.4182, 0.0637, 0.1475], ["O", "4e", 0.4596, 0.131, 0.3864]], "relaxed_in": "r²SCAN+U (U = 2.5 eV on Fe)", "starting_structure": "a measured one from the Crystallography Open Database"}, "ground_state": {"method": "r²SCAN+U", "program": "dft", "energy_above_hull_meV_per_atom": 4, "magnetic_order": "antiferromagnetic"}, "notes_on_the_results": {"notes": ["It was stopped before it finished."]}, "run_times": {"this_calculation": ["r²SCAN single point (116 atoms, 8 k-points, spin-polarised): 11 min on 32 vCPUs (AMD EPYC).", "r²SCAN single point, with its SCF unconverged, 2 runs (116 atoms, 90 k-points, spin-polarised): 28 to 55 min each on 32 vCPUs (AMD EPYC).", "r²SCAN single point, out of memory (116 atoms, 90 k-points, spin-polarised): 6 s on 32 vCPUs (AMD EPYC).", "Together these used 50 vCPU-hours."]}}